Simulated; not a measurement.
{"formula": "NaNi(SO4)F", "space_group": "C2/c", "property": "Bader charges", "method": {"name": "r²SCAN+U (U = 2.4 eV on Ni), with Bader's analysis of the density", "program": "our DFT code", "known_error": "In our tests on over 100 crystals, our DFT code's and VASP's mean charges of an element differed by 0.01 e in the median, and by about 0.3 e at most, in perchlorates, where our DFT code's match a calculation with all the electrons."}, "notes": ["A Bader charge is not an oxidation state: in a salt it's usually smaller, and in an alloy it also counts how the atoms share the space.", "Our own script averages the atoms' charges, and gives any maximum of the density on a bond between two like atoms of a non-metal or metalloid to those atoms.", "The remaining notes are on the crystal's structure and ground state.", "In our tests on oxides of divalent Mn or Ni, the gap in r²SCAN with a U was mostly too narrow, by up to 1.8 eV.", "r²SCAN+U can choose the wrong magnetic order, or give one to a crystal that really has none."], "values": {"mean_charges_e": {"Na": 0.91, "Ni": 1.48, "S": 4.08, "O": -1.42, "F": -0.77}, "mean_basin_volumes_Å3": {"Na": 8.3, "Ni": 8.8, "S": 3.4, "O": 14.4, "F": 12.4}}, "structure": {"cell": {"a": 6.593, "b": 8.536, "c": 7.094, "beta": 114.74}, "sites": [["Na", "4e", 0, 0.3365, 0.25], ["Ni", "4a", 0, 0, 0], ["S", "4e", 0, 0.6824, 0.25], ["O", "8f", 0.1068, 0.2186, 0.6447], ["O", "8f", 0.1682, 0.4206, 0.906], ["F", "4e", 0, 0.0864, 0.25]], "relaxed_in": "r²SCAN+U (U = 2.4 eV on Ni)", "starting_structure": "a calculated one from the Materials Cloud three-dimensional crystals database, as copied in the data set Massive Atomic Diversity"}, "ground_state": {"method": "r²SCAN+U", "program": "our DFT code", "energy_above_hull_meV_per_atom": 0, "magnetic_order": "antiferromagnetic"}, "run_times": {"this_property": ["Our DFT code, r²SCAN+U single point with Bader charges (32 atoms, 120 k-points, spin-polarised): 43 s on 16 vCPUs (AMD EPYC)."]}}